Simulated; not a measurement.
{"step": "Al(N(CH3)2)(C2H5)2* → Al(C2H5)2* + N(CH3)2*", "face": "D0₂₃-ZrAl₃(110)", "about": "Part of a network of reactions for the thermal atomic layer deposition of ZrAl3 on itself. The slab was cut from the crystal at rev-vdW-DF2's lattice (a = 4.007, c = 17.296 Å), and is 8.6 Å thick, with its lowest 57% of atoms held and Al outermost. In rev-vdW-DF2 it had the lowest surface energy of 26 endings of 5 low-index faces that aren't polar, each in its smallest cell, at chemical potentials midway between those of the film's equilibria with its two neighbouring solids. In rev-vdW-DF2's tests of this slab with Cl, CO and an adatom, a finer k-mesh than the energies' moved an energy of adsorption by up to 0.03 eV (1.9%), a wider cell (where the site was the same) by 0.01 eV (0.7%), and more held layers by 0.05 eV (3.6%), where the percentages are of those energies' mean size. The film is taken to be this form of the crystal, though it may grow in another, or be amorphous.", "method": "Plane-wave PAW DFT in our DFT code. rev-vdW-DF2 made the structures and vibrations, from starts that learned potentials proposed, and r²SCAN+rVV10, optB88-vdW and RPBE are single points on those structures. optB88-vdW is close kin to rev-vdW-DF2, so their agreement shows little, and RPBE has no dispersion, so it binds large fragments too weakly. A star marks what is adsorbed. Each fragment is alone in its cell on a clean face, where a film that grows is crowded and rough. Energies are electronic, with no zero-point energy unless they say so. The slab is Al66Zr18, with its lowest 48 atoms held, in a cell of 1.47 nm² by 27.5 Å, with a dipole correction. Its k-mesh is 2×2 shifted for structures and 3×3 shifted for energies, which are extrapolated from a Gaussian smearing of 0.2 eV. Each energy had a search for lower electronic states. rev-vdW-DF2's also tested for a magnet, and the other methods have spin only where it found one. Wavenumbers are with the slab held still, so by the reduced mass the stretch of a bond to one of its atoms is too low, by up to about half where that atom is much the lighter. Reactants and products are each at their lowest found, and apart, from runs that aren't among those timed here. Free molecules and solids were relaxed in rev-vdW-DF2 too, in cells and meshes of their own, and each method has one cutoff for them and the slab. Atoms count as bonded within 1.22 times the sum of their covalent radii plus 0.1 Å, and hollows of different stacking aren't told apart.", "search": "The learned potential PET-MAD began 18 scans and 40 guesses with the bonds half made, and refined the lowest, which it also tried at 24 other places. Another learned potential climbed from 32 copies of the lowest tops. DFT tried 2 of the lowest paths, and a lower one may exist. Moves between sites and conformers are taken to be faster than the step. One calculator jumped between all these structures, which is the likely cause of any warning on its trajectory's energy.", "known_errors": ["Against 15 barriers of small molecules on Ru, Rh, Ir and NiAl, derived from measurements (three are those of functionals that match molecular beams, one of them RPBE), the mean absolute error was 0.41 eV (46% of the mean size) in rev-vdW-DF2, 0.50 (55%) in r²SCAN+rVV10, 0.35 (39%) in optB88-vdW and 0.16 (18%) in RPBE. On average rev-vdW-DF2 put the 7 from the gas 0.56 eV (77%) too low, the 5 splittings on the surface 0.29 eV (31%) too low and the 3 recombinations 0.28 eV (22%) too high. In rev-vdW-DF2, 29 differences between them of over 0.2 eV (0.87 on average) were 58% off, and 86% had the right sign. So rev-vdW-DF2 missed our pass mark (0.2 eV and 25%, with differences under 50% off and 85% right in sign). RPBE met it. Trends between faces are barely tested. No measured case had a halogen, a precursor or a large ligand, or was on Mo or a silicide.", "In all 26 whole reactions that were checked against tabulated enthalpies (of metal halides, carbonyls and RuO₄), all four methods put the way from the gaseous precursor to the film too far uphill, by a mean 1.6 to 1.9 eV a molecule (47% to 57% of the mean size). Their spread doesn't show this error, and how it's shared among the steps is unknown.", "A random 162 steps were searched again on PET-MAD alone, about three times as hard and from another seed. In rev-vdW-DF2 its top was over 0.1 eV lower (about 14% of a typical barrier) in 24, and that much higher in 11. Only 10 of the lower ones were converged saddles that lead to the products, and those were at most 0.5 eV lower.", "As a test of the program alone, VASP made r²SCAN+rVV10 single points on the same structures for 1099 steps of smaller fragments without spin. Its barriers differed from our DFT code's by a mean 0.004 eV (0.6% of their mean size), and by at most 0.03."], "outcome": "The top is a saddle that was converged on DFT's forces, with a negative curvature along its mode. DFT relaxations from its two sides gave the structures before and after it. Those could stop at 0.05 eV/Å, so either may be a shelf and no true minimum.", "top_above_the_reactants_eV": {"rev-vdW-DF2": 0.6, "r²SCAN+rVV10": 0.68, "optB88-vdW": 0.62, "RPBE": 0.49, "range": "0.19 eV, 32% of their mean size (0.08 eV without RPBE)"}, "top_above_the_free_molecule_eV": {"rev-vdW-DF2": -1.53, "r²SCAN+rVV10": -1.68, "optB88-vdW": -1.51, "RPBE": -0.13, "range": "1.55 eV, 128% of their mean size (0.17 eV without RPBE)", "signs": "agree"}, "rates": {"about": "By transition-state theory, at kT/h over the highest in free energy of the top and the two sides, with no tunnelling, diffusion or count of equivalent paths. Where two fragments meet, a constant is per site, and is to be multiplied by both coverages. The adsorbate's atoms vibrate harmonically on a rigid slab, with imaginary modes and those under 50 cm⁻¹ raised to that, which understates the entropy of what is loosely bound.", "°C": [200, 300, 400], "forward": {"rev-vdW-DF2_zero_point_change_to_the_top_eV": -0.05, "rev-vdW-DF2_prefactor_over_the_top_at_300_°C_per_s": "4.6e+13", "log10_rate_constant_per_s": {"rev-vdW-DF2": [7.7, 8.8, 9.6], "r²SCAN+rVV10": [6.9, 8.1, 9.0], "optB88-vdW": [7.6, 8.7, 9.5], "RPBE": [8.9, 9.8, 10.4], "range": [2.0, 1.7, 1.4], "range_without_RPBE": [0.8, 0.7, 0.6]}}, "from_the_gas": {"about": "Of an ideal gas that is trapped at every collision, and then either leaves or takes this step, on 15 sites a nm².", "collisions_per_site_and_s_at_10_Pa": [7100.0, 6500.0, 6000.0], "log10_chance_per_collision": {"rev-vdW-DF2": [0.0, 0.0, 0.0], "r²SCAN+rVV10": [0.0, 0.0, 0.0], "optB88-vdW": [0.0, 0.0, 0.0], "RPBE": [-4.8, -4.9, -5.0], "range": [4.8, 4.9, 5.0], "range_without_RPBE": [0.0, 0.0, 0.0]}}}, "in_rev-vdW-DF2": {"apart": {"Al(N(CH3)2)(C2H5)2*": "Al to 2 Al and 1 Zr; C to 1 Al; N to 1 Al", "N(CH3)2*": "N to 2 Al"}, "along_the_path": {"before": {"eV_against_the_top_on_the_structures_mesh": -0.61, "parting_Al1–N20_Å": 2.01, "bonded": "Al to 2 Al and 1 Zr; C to 1 Al; N to 1 Al"}, "top": {"eV_against_the_top_on_the_structures_mesh": 0.0, "parting_Al1–N20_Å": 3.05, "bonded": "Al to 3 Al and 1 Zr; C to 1 Al; N to 1 Al"}, "after": {"eV_against_the_top_on_the_structures_mesh": -0.86, "parting_Al1–N20_Å": 3.95, "bonded": "Al to 4 Al and 1 Zr; C to 1 Al; N to 2 Al"}}, "at_the_top": {"bonds_to_the_slab_Å": {"Al1–Al(s)": [2.6, 2.88, 3.15], "Al1–Zr(s)": [2.83], "C9–Al(s)": [2.19], "N20–Al(s)": [1.88]}, "own_bonds_Å": {"Al1–C2": 2.0, "C2–C5": 1.53, "Al1–C9": 2.26, "C9–C12": 1.54, "C16–N20": 1.46, "N20–C21": 1.46}, "bader_charge_e": -1.32, "bader_charges_e": {"Al1": 1.02, "C2": -0.64, "C5": 0.02, "C9": -0.83, "C12": 0.01, "C16": 0.33, "N20": -1.38, "C21": 0.33}, "work_function_eV": {"clean": 4.21, "with_it": 3.75}, "d_band_centre_of_the_bonded_atoms_when_clean_eV": 1.24, "largest_move_of_a_slab_atom_Å": 0.14, "wavenumbers_cm-1": "133i 102i 55 66 74 90 100 123 135 141 152 162 174 209 226 240 242 252 264 296 305 357 464 485 560 584 895 901 929 933 966 982 995 1039 1071 1115 1133 1135 1158 1163 1214 1223 1354 1361 1383 1389 1391 1409 1411 1425 1434 1440 1442 1449 1449 1462 2846 2855 2867 2880 2890 2901 2904 2909 2916 2937 2953 2969 2970 2974 2980 3011", "structure_Å": "Al1 0.00 0.00 1.35; C2 0.86 -0.69 3.02; H3 0.35 -1.64 3.25; H4 0.60 0.00 3.84; C5 2.38 -0.92 2.99; H6 2.94 0.00 2.76; H7 2.75 -1.30 3.96; H8 2.66 -1.67 2.23; C9 -2.03 0.39 2.27; H10 -1.42 1.01 2.95; H11 -2.91 1.06 2.13; C12 -2.49 -0.91 2.97; H13 -3.51 -0.81 3.38; H14 -1.83 -1.17 3.81; H15 -2.50 -1.78 2.29; C16 -0.54 3.76 2.73; H17 -1.49 3.95 2.22; H18 -0.76 3.23 3.68; H19 -0.09 4.74 3.00; N20 0.35 2.98 1.88; C21 1.62 2.72 2.56; H22 2.29 2.13 1.91; H23 2.15 3.65 2.82; H24 1.46 2.16 3.50; Zr(s) 0.37 0.14 -1.44; Al(s) -0.15 2.59 0.11; Al(s) -2.19 0.62 0.10; Al(s) 0.97 -2.48 -0.33"}}, "notes": ["Al(C2H5)2* has no energy, as it relaxed to Al(C2H5)* + C2H5*.", "Past the top further bonds part, to give Al(C2H5)* + N(CH3)2* + C2H5*, so the path doesn't end at the equation's products, and any backward rate follows only from detailed balance.", "No barrier was sought between the gas and its adsorbed state."], "doubts": ["Some of these results are doubtful; see the notes after them."], "notes_on_the_results": {"doubts": ["The top has a second imaginary mode, of 102i cm⁻¹, so a lower structure may lie near."]}, "run_times": ["a search for a fragment's poses with the learned potential PET-MAD (108 atoms): 830 s on 16 vCPUs (Intel Xeon).", "a search for a step's saddles with the learned potential PET-MAD (108 atoms): 1,215 s on 16 vCPUs (AMD EPYC).", "rev-vdW-DF2 search for a saddle and its ends in our DFT code, with the learned potential PET-MAD choosing the steps (108 atoms): 782 s on 16 vCPUs (AMD EPYC).", "rev-vdW-DF2 relaxation of a slab in our DFT code (84 atoms): 34 s on 16 vCPUs (Intel Xeon).", "rev-vdW-DF2 single point on a slab in our DFT code, with a search for lower electronic states, 3 runs (84 to 108 atoms): 20 to 509 s each on 16 vCPUs (AMD EPYC, Intel Xeon).", "r²SCAN+rVV10 single point on a slab in our DFT code, with a search for lower electronic states, 2 runs (84 to 108 atoms): 112 to 218 s each on 16 vCPUs (AMD EPYC).", "optB88-vdW single point on a slab in our DFT code, with a search for lower electronic states, 2 runs (84 to 108 atoms): 71 to 100 s each on 16 vCPUs (AMD EPYC, Intel Xeon).", "RPBE single point on a slab in our DFT code, with a search for lower electronic states, 2 runs (84 to 108 atoms): 30 to 54 s each on 16 vCPUs (AMD EPYC, Intel Xeon).", "searches for saddles and their ends with a learned potential, and not DFT (108 atoms): 43 s on one shared H100.", "rev-vdW-DF2 force constants of an adsorbate by finite differences in our DFT code, 4 runs (108 atoms): 444 to 922 s each on 16 vCPUs (AMD EPYC, Intel Xeon)."]}